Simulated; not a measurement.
{"formula": "ZnO", "space_group": "P6_3mc", "property": "point defect", "of": {"defect": "Y on Zn's site"}, "method": {"name": "r²SCAN supercell at one k-point, searched from several starting structures in PBEsol, corrected for its size, and set against HSE06's band edges, with the energies of the states that are stable or nearly so from a larger supercell of 140 atoms", "program": "VASP 6.6.1, with our DFT code for the band edges and the permittivity, and pydefect 0.10.1 for the correction", "known_error": "Twenty donors' levels were 0.15 eV from measured ones on average, but the seven deeper than 0.1 eV were 0.4 off and the worst 1.4; formation energies were 0.5 eV off for Schottky and Frenkel pairs, nearly all in halides, and a like calculation of neutral oxygen vacancies was 0.8 eV off; those tests had no larger supercell."}, "notes": ["Charges from +1 to −1 were calculated, in a supercell of 72 atoms whose images lie 9.7 Å apart. There, at one mean-value k-point, away from Γ, VASP relaxed ten defect structures with PBEsol, and then, with r²SCAN, the best at each charge that the defect held. A relaxation stops, often at its first step in the second functional, once it is predicted to gain under 4 meV more in the first or 8 meV in the second, and that gain is counted. One that runs out of steps may have up to 50 meV left. The size correction (after Kumagai and Oba) uses a static permittivity of 8.8 to 9.7 by axis.", "The remaining notes are on the crystal's structure and ground state.", "The gap of an oxide of Zn, Cd, In or tetravalent Sn in r²SCAN is often half the real one."], "caution": "Some of these results are doubtful; see the notes after them.", "structure": {"cell": {"a": 3.235, "c": 5.212}, "sites": [["Zn", "2b", "1/3", "2/3", 0], ["O", "2b", "1/3", "2/3", 0.3795]], "relaxed_in": "r²SCAN", "starting_structure": "a measured one from the Crystallography Open Database"}, "values": {"host_band_gap_eV": 2.53, "stable_charges": [1, 0], "further_charges_may_be_stable": true, "transition_levels": [{"charges": "+1/0", "above_valence_band_eV": 2.49, "below_conduction_band_eV": 0.03, "kind": "shallow donor"}], "formation_energy_with_fermi_level_at_valence_band_top_eV": {"+1": -1.47, "0": 1.02}, "formation_energy_with_fermi_level_in_mid_gap_eV": -0.21, "growth_for_these_energies": {"favours_the_defect": "most", "chemical_potentials_from_elements_at_0_K_eV": {"Y": -4.77, "Zn": 0.0}, "in_equilibrium_with": ["elemental Zn", "solid Y₂O₃ from the Materials Project"]}}, "ground_state": {"method": "r²SCAN", "program": "our DFT code", "energy_above_hull_meV_per_atom": 0, "magnetic_order": "none"}, "notes_on_the_results": {"notes": ["Aligned by the mean electrostatic potential, HSE06's valence-band top lies 0.92 eV below r²SCAN's, and its conduction-band bottom 0.38 eV above r²SCAN's, whose gap is 1.23 eV with the supercell's settings. Unless it is said below, a deep level stays put while those edges move, so its depth changes by that edge's shift.", "With r²SCAN, VASP also relaxed the states that are stable or nearly so in a larger supercell, of 140 atoms whose images lie 12.4 Å apart, and corrected them likewise. That changed their energies by −0.05 eV at +1. The results include those changes, while the structures and any other state's energy are the first cell's. Counting from the valence-band top, the first cell alone gave (+1/0) shallow, about 0.034 eV from the conduction-band bottom by a hydrogen-like model.", "The level (+1/0) is shallow: no deeper state of its electron was found by a search that began in PBEsol, and a hydrogen-like model with a calculated band mass of 0.2 free-electron masses binds it by roughly 0.034 eV.", "At a charge of +1, it has 4 O at 2.11 to 2.14 Å, where Zn had 4 O at 1.97 Å.", "At a charge of −1 the extra electrons spread widely from each of the search's usual starting structures that settled in PBEsol, whose conduction band lies too low. So four distorted starting structures were relaxed again at a k-point where that band lies 1.32 eV higher. None gave a settled structure with those electrons localised in the gap. A DX centre isn't ruled out.", "O₂ is taken as no richer than at 1000 K and 1 bar, and all else is at 0 K. With the Fermi level less than 1.47 eV above the valence-band top its energy is below zero, so it would form until it had pushed the Fermi level back.", "Only the nearest neighbours are listed, so longer bonds may be left out. HSE06 often makes so wide a gap too narrow, by a few tenths of an eV or, in the widest, by over 2 eV, so levels may lie further from one edge or both than is given, and one just inside the true gap may be missed. The edges' error also passes into the formation energies of charged states, and of those with a shallow or localised carrier.", "The functionals r²SCAN and HSE06 agree that this defect can turn positive (a donor level), and that it is stable at a charge of +1 and 0. A level counts here however deep it is, and needn't dope the crystal. Further charges may be stable in each. The one level that can be compared is (+1/0): r²SCAN and HSE06 make it shallow by the same hydrogen-like model, and differ by under 1% of the gap. These results aren't independent: the hybrid starts from r²SCAN's structures and spins and tries no other charge, and r²SCAN takes HSE06's band edges. The defect wasn't calculated in DD-RSH-CAM.", "Across a series of dopants on Zn's site in this crystal, r²SCAN and HSE06 mostly agree on the trend of the levels that both give as values. Among 14 dopants, 63 pairs of those levels have the same charges and lie at least 5% of the gap apart in some functional, and both put 62 of these pairs in the same order. That leaves out any level that one of them doesn't settle, on which they may agree less. On whether a dopant can turn positive, negative, both or neither anywhere in the gap, they agree for 13 of the 13 whose stable charges both give. DD-RSH-CAM has too few of those levels to be compared."]}, "run_times": {"this_property": ["Our DFT code, r²SCAN single point (4 atoms, 245 k-points): 4 s on 4 vCPUs (Intel Xeon Platinum 8488C).", "Our DFT code, HSE06 single point with band energies (4 atoms, 405 k-points, bands at 1 k-point): 16 s on 16 vCPUs (AMD EPYC).", "Our DFT code, r²SCAN single point with band energies (4 atoms, 486 k-points, bands at 4 k-points): 6 s on 4 vCPUs (Intel Xeon Platinum 8488C).", "Our DFT code, r²SCAN DFPT Γ-point phonons, permittivity and Born charges with their ground state (4 atoms, 600 k-points, further k-points of its own for the field's response): 44 s on 4 vCPUs (Intel Xeon).", "pydefect, finite-size charge corrections, 10 runs: 2 to 4 s each on 4 vCPUs, summing to 22 s.", "Its runs, timed or not, include those on the perfect crystal, and any on an element, but not those behind its hull of competing phases."]}}